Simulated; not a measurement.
{"formula": "PuGa2", "space_group": "P6/mmm", "property": "Bader charges", "method": {"name": "r²SCAN, with Bader's analysis of the density", "program": "our DFT code", "known_error": "In our tests on over 100 crystals, our DFT code's and VASP's mean charges of an element differed by 0.01 e in the median, and by about 0.3 e at most, in perchlorates, where our DFT code's match a calculation with all the electrons."}, "notes": ["A Bader charge is not an oxidation state: in a salt it's usually smaller, and in an alloy it also counts how the atoms share the space.", "Our own script averages the atoms' charges, and gives any maximum of the density on a bond between two like atoms of a non-metal or metalloid to those atoms.", "Electrons between the atoms, as in an electride, count as an atom's unless the density has a maximum there.", "The values leave out spin–orbit coupling.", "The remaining notes are on the crystal's structure and ground state.", "A partly filled 5f shell has several states in r²SCAN, and a calculation can end in one that is up to 0.1 eV per atom above the lowest, with another gap and another ranking of the magnetic orders. In our tests, r²SCAN's volumes for metals with moments on plutonium ran from 6% too small to 10% too large.", "The ground state's moments on plutonium are the spins alone, without the orbital moments that spin–orbit coupling brings. The real moments on plutonium, and their order, may be quite different, and in many such metals they vanish.", "DFT can miss strong correlation in the 5f bands of plutonium, so the real states at the Fermi level may be quite different.", "r²SCAN can give a metal moments that are too large, or that the real one lacks, and can choose the wrong order."], "caution": "The crystal's structure or ground state is in some doubt; see the notes after the results.", "values": {"mean_charges_e": {"Pu": 1.05, "Ga": -0.52}, "mean_basin_volumes_Å3": {"Pu": 21.8, "Ga": 19.6}}, "structure": {"cell": {"a": 4.521, "c": 3.441}, "sites": [["Pu", "1a", 0, 0, 0], ["Ga", "2d", "1/3", "2/3", 0.5]], "relaxed_in": "r²SCAN", "starting_structure": "a calculated one from the Materials Project"}, "ground_state": {"method": "r²SCAN", "program": "our DFT code", "energy_above_hull_meV_per_atom": 0, "magnetic_order": "ferromagnetic", "kind_of_order_is_decided_in_this_method": false}, "notes_on_the_results": {"notes": ["The remaining notes are on the crystal's structure and ground state.", "The magnetic order is undecided, since the lowest states are too close to rank with confidence.", "Spin–orbit coupling takes the ground state's density of states at the Fermi level from 0.75 to 0.94 per eV per atom. So large a change may come from a sharp peak, and is then unreliable."]}, "run_times": {"this_property": ["Our DFT code, r²SCAN single point with Bader charges (3 atoms, 4,864 k-points, spin-polarised): 66 s on 4 vCPUs (AMD EPYC)."]}}